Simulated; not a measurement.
{"formula": "C3H10N10O", "space_group": "P-1", "property": "effective masses", "method": {"name": "r²SCAN+rVV10 without spin–orbit coupling or phonons, as the bare bands' conductivity masses, averaged over each edge's carriers at 300 K", "program": "The DFT code and BoltzTraP2 26.3.1"}, "notes": ["A carrier's mass is the harmonic mean over directions.", "The distance to the next band is the least at one k-point, among the states within 0.1 eV of the edge.", "A density-of-states mass gives the effective density of states at 300 K, and can lie under the conductivity mass where a band isn't parabolic.", "Values are capped at 50 mₑ. A heavier mass is only rough, and the interpolation's noise can make it far too light.", "Coordinates of k are in the reciprocal axes of the conventional cell.", "The remaining notes are on the crystal's structure and ground state.", "In a crystal of molecules, the gap in r²SCAN+rVV10 was typically 35 to 45% narrower than by G₀W₀ in our tests."], "structure": {"cell": {"a": 3.582, "b": 7.811, "c": 14.73, "alpha": 84.5, "beta": 85.32, "gamma": 83.42}, "sites": [["C", "2i", 0.0748, 0.318, 0.3223], ["C", "2i", 0.3364, 0.744, 0.4568], ["C", "2i", 0.3844, 0.1473, 0.8445], ["H", "2i", 0.1988, 0.6687, 0.0211], ["H", "2i", 0.201, 0.2828, 0.0244], ["H", "2i", 0.1159, 0.732, 0.4119], ["H", "2i", 0.1819, 0.9615, 0.9345], ["H", "2i", 0.2582, 0.919, 0.2628], ["H", "2i", 0.331, 0.6977, 0.2478], ["H", "2i", 0.3333, 0.3981, 0.8753], ["H", "2i", 0.4546, 0.3685, 0.5465], ["H", "2i", 0.4636, 0.8634, 0.438], ["H", "2i", 0.4727, 0.8858, 0.8414], ["O", "2i", 0.4557, 0.4186, 0.11], ["N", "2i", 0.0127, 0.1488, 0.3245], ["N", "2i", 0.0403, 0.2474, 0.9765], ["N", "2i", 0.0406, 0.6162, 0.5985], ["N", "2i", 0.1455, 0.891, 0.5938], ["N", "2i", 0.1733, 0.7506, 0.5497], ["N", "2i", 0.2244, 0.4214, 0.2501], ["N", "2i", 0.2268, 0.2804, 0.8897], ["N", "2i", 0.3231, 0.3337, 0.1812], ["N", "2i", 0.3336, 0.9865, 0.8745], ["N", "2i", 0.4189, 0.8178, 0.2355]], "relaxed_in": "r²SCAN+rVV10", "starting_structure": "a measured one from the Crystallography Open Database"}, "values": {"electron_mass_mₑ": 5.3, "electron_masses_by_direction_mₑ": {"at 3° from the normal to the bc plane": 3.8, "at 6° from the normal to the ac plane": 4.4, "at 6° from c": 14}, "electron_density_of_states_mass_mₑ": 4.3, "effective_density_of_conduction_states_at_300_K_per_cm3": 2.2e+20, "conduction_bottom_at": "zone-boundary point k = (0.5, 0.5, 0.5)", "distance_to_the_next_conduction_band_eV": 0.0, "hole_mass_mₑ": 15, "hole_masses_by_direction_mₑ": {"at 21° from [110]": 7.8, "at 20° from [1−10]": 13, "normal to the ab plane": "over 50"}, "hole_density_of_states_mass_mₑ": 7.9, "effective_density_of_valence_states_at_300_K_per_cm3": 5.5e+20, "valence_top_at": "zone-boundary point k = (0.5, 0.5, 0)", "distance_to_the_next_valence_band_eV": 0.09}, "ground_state": {"method": "r²SCAN+rVV10", "program": "dft", "energy_above_hull_meV_per_atom": 278, "magnetic_order": "none"}, "notes_on_the_results": {"notes": ["The valence band comes within 0.02 eV of its top at the zone-boundary point k = (0.5, 0.5, 0.5) too.", "Holes, whose edge lies at the zone-boundary point k = (0.5, 0.5, 0): 7.83 mₑ at 21° from [110], 13.0 at 20° from [1−10] and 460 normal to the ab plane, with a harmonic mean of 14.5. Their band comes within 0.02 eV of that edge at the zone-boundary point k = (0.5, 0.5, 0.5), where the gap counts as direct. Their density-of-states mass, with all bands and valleys, is 7.87 mₑ. At the edge's own wavevector, the next band lies 0.16 eV lower. Among the states within 0.1 eV of the edge, that vertical distance falls to about 0.09 eV.", "The remaining notes are on the crystal's structure and ground state.", "Its volume ends 8% smaller than in the measured structure from which it began. The calculation leaves out thermal and zero-point expansion."], "on_the_method": {"known_error": "We have no test on crystals of molecules or on bands as narrow as its electrons' and holes', whose masses depend strongly on the functional, and whose real carriers often hop as small polarons."}}, "run_times": {"this_property": ["r²SCAN+rVV10 single point with band energies, 4 runs (48 atoms, 24 k-points): from 14 s (bands at 74 k-points) to 46 s (bands at 320 k-points) on 16 vCPUs (AMD EPYC), summing to 2.0 min.", "BoltzTraP2, band interpolation and Boltzmann transport (48 atoms, 4 bands, 191 irreducible k-points): 3 s on 4 vCPUs (AMD EPYC).", "Together these used 33 vCPU-minutes."]}}